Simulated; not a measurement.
{"formula": "Cs3W2OCl10", "space_group": "I4/mmm", "property": "magnetic ground state among collinear orders", "method": {"name": "r²SCAN+U+rVV10 (U = 3 eV on W)", "program": "dft", "known_error": "On oxides and halides with a U in our tests, it told rightly whether a magnet has a net moment or is an antiferromagnet in 158 of 184, missed measured ordered moments by 0.3 μB on average, and gave an order to 10 of 11 that really have none. Its competing phases and elements may have used any of our builds. Put on one zero, their energies agreed within 0.13 meV per atom in nine of ten, but about one magnetic run in fifty ended in another state."}, "notes": ["The moments are spins alone, and a site's is that within a sphere whose radius is about 0.4 of its atom's shortest bond. That holds only a third to three quarters of a 4d or 5d ion's spin.", "The values with spin–orbit coupling rest on a further run, with no atom moved and the spins started along c. All the others leave it out.", "The magnetic orders were compared without spin–orbit coupling, which is strong on W, and can change which is lowest.", "A U can give moments to a compound with one d electron that really has none, as it does the metal SrVO₃, and VO₂, whose ions really pair."], "caution": "Some of these results are doubtful; see the notes after them.", "structure": {"cell": {"a": 7.464, "c": 17.212}, "sites": [["Cs", "2a", 0, 0, 0], ["Cs", "4d", 0, 0.5, 0.25], ["W", "4e", 0, 0, 0.3921], ["O", "2b", 0, 0, 0.5], ["Cl", "4e", 0, 0, 0.2521], ["Cl", "16m", 0.2267, 0.2267, 0.3879]], "relaxed_in": "r²SCAN+U+rVV10 (U = 3 eV on W)", "starting_structure": "a guess, made by putting other elements into another crystal's structure, and relaxing or resizing it with learned potentials"}, "values": {"magnetic_order": "antiferromagnetic", "kind_of_order_is_decided_in_this_method": true, "net_moment_μB_per_formula_unit": 0.0, "site_moments_μB": {"W": [0.62, -0.62], "O": [0.17, -0.17]}, "with_spin_orbit": {"sizes_of_spin_moments_μB": {"W": 0.61, "O": 0.17}}, "without_it_on_the_same_k_points": {"sizes_of_spin_moments_μB": {"W": 0.62, "O": 0.17}}, "list_of_orders": [{"order": "the ground state's order (spins opposed in none of the W–W pairs at 3.71 Å, half at 7.20 Å and all at 7.46 Å)", "energy_meV_per_magnetic_atom": -1.1}, {"order": "spins opposed in none of the W–W pairs at 3.71 Å, half at 7.20 Å and half at 7.46 Å", "energy_meV_per_magnetic_atom": -0.4}, {"order": "parallel spins", "energy_meV_per_magnetic_atom": 0}, {"order": "spins opposed in none of the W–W pairs at 3.71 Å, all at 7.20 Å and none at 7.46 Å", "energy_meV_per_magnetic_atom": 0.4}, {"order": "spins opposed in all of the W–W pairs at 3.71 Å, half at 7.20 Å and all at 7.46 Å", "energy_meV_per_magnetic_atom": 268}]}, "ground_state": {"method": "r²SCAN+U+rVV10", "program": "dft", "energy_above_hull_meV_per_atom": 19}, "notes_on_the_results": {"notes": ["By their coarse meshes of k-points, the list's energies can be several meV off.", "Spins are parallel out to 3.71 Å, and opposed in half of the W–W pairs at 7.20 Å and in all at 7.46 Å. The spins form alternating (110) layers, 5.3 Å apart. The pairs that O bridges at over 140° are W–O–W at 3.71 Å (180°), all parallel.", "This is the lowest state found from nine collinear starts. The list's distances and energies, per W, are from rougher runs with fewer k-points, on the structure relaxed from parallel spins. With the full k-points, and relaxed only where that promised a gain, this state lies 1.1 meV per W below parallel spins. Relaxing this order promised next to no gain, so its structure is the one to which the parallel start relaxed. The list leaves out further states, from +96 up. In the list, the state at +268 is a metal.", "The electrons with a U may settle in several states, and this is the lowest that a search found in this cell. The orbitals with a U have less symmetry than the starting structure, and the atoms were free to follow. A run that starts from free atoms' orbitals, with high parallel spins, ends instead in a metal. That lies 35 meV per atom above the lowest state that a search of the orbitals finds, with both on a starting guess that a learned potential had relaxed and DFT hadn't.", "The gap in r²SCAN+U+rVV10 may be too narrow, but a U on Mo or W can also open a gap in a crystal that is really a metal."]}}